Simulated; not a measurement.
{"formula": "La3AsN", "space_group": "C2/m", "property": "Bader charges", "method": {"name": "r²SCAN+rVV10, with Bader's analysis of the density", "program": "our DFT code", "known_error": "In our tests on over 100 crystals, our DFT code's and VASP's mean charges of an element differed by 0.01 e in the median, and by about 0.3 e at most, in perchlorates, where our DFT code's match a calculation with all the electrons."}, "notes": ["Sites are numbered by element in the order of the structure's list, and are given only where an element's atoms differ by 0.05 e or more.", "A Bader charge is not an oxidation state: in a salt it's usually smaller, and in an alloy it also counts how the atoms share the space.", "Our own script averages the atoms' charges, and gives any maximum of the density on a bond between two like atoms of a non-metal or metalloid to those atoms.", "The remaining notes are on the crystal's structure and ground state.", "r²SCAN+rVV10 can give a metal moments that are too large, or that the real one lacks, and can choose the wrong order."], "caution": "Some of these results are doubtful; see the notes after them.", "structure": {"cell": {"a": 16.217, "b": 4.116, "c": 8.387, "beta": 96.73}, "sites": [["La", "4i", 0.0402, 0, 0.3147], ["La", "4i", 0.1563, 0, 0.972], ["La", "4i", 0.3296, 0, 0.38], ["As", "4i", 0.3129, 0, 0.7561], ["N", "4i", 0.0899, 0, 0.5927]], "relaxed_in": "r²SCAN+rVV10", "starting_structure": "a calculated one from the Alexandria database"}, "values": {"mean_charges_e": null}, "ground_state": {"method": "r²SCAN+rVV10", "program": "our DFT code", "energy_above_hull_meV_per_atom": 104, "magnetic_order": "antiferromagnetic"}, "notes_on_the_results": {"notes": ["A run for this analysis departs from the ground state's: a moment differs by 0.40 μB. So one of the two isn't converged, or they are in different states. For that reason its figures, which follow, don't count as the crystal's values.", "Bader charges, in e, as each element's mean: La +1.18, As −1.76 and N −1.77.", "Where an element's atoms differ, their charges by site are: La1 +1.35, La2 +0.76 and La3 +1.42.", "The atoms' regions have mean volumes, in Å³, of: La 29.3, As 33.6 and N 17.5."]}, "run_times": {"this_property": ["Our DFT code, r²SCAN+rVV10 single point with Bader charges, 2 runs (20 atoms, 180 k-points, spin-polarised): 2.2 to 9.4 min each on 16 vCPUs (AMD EPYC)."]}}